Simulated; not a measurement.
{"material": "monolayer SnSe₂ on Al(111)", "family": "contacts to monolayer semiconductors", "design": {"channel": "SnSe2", "contact": "Al", "face": null}, "system": "monolayer SnSe₂ on Al(111)", "channel": "SnSe₂", "contact": "Al", "contact_structure": "fcc", "contact_face": "(111)", "method": "One unstrained sheet on a slab of the contact, relaxed in r²SCAN+rVV10 by our DFT code, with 0.1 eV of Gaussian smearing, from a structure that the learned potential PET-MAD had chosen and relaxed. The free sheet's HSE06 band edges, with spin–orbit shifts from r²SCAN in VASP, are placed by the electrostatic potential at the sheet's innermost atoms. The values are the cells' weighted mean.", "check_against_measurements": {"summary": "Against published spectra of 18 monolayers on clean conductors (such as those of Bruix et al.), hole barriers were 0.20 eV off (root mean square, and 0.64 at worst), and the change from one channel to another 0.13 eV off, while three monolayer transistors' electron barriers (Xing et al. and Liu et al.) were 0.16 to 0.63 eV under the calculated ones. The change from one contact to another is much less sure: in those spectra it was 0.23 eV off, no better than predicting no change (0.20), and in devices, mostly of thicker flakes that were calculated as one sheet, it was 0.34 eV off against 0.42, a gain that rests on one laboratory's series, with only 5 of 14 large calculated changes measured at half their size or more. One more measured contact gave no result, as its relaxation didn't settle. A later comparison, with one spectrum each of MoSSe, WSSe, PtTe₂, phosphorene, arsenene and PbI₂ (such as that of Sakano et al.), was worse: their hole barriers were 0.38 eV off (0.73 for phosphorene), and a change of channel 0.41 eV, against 0.73 for predicting none. Beyond those, only the dichalcogenides of Mo and W, PtSe₂, InSe and GaSe were compared. The other properties, the metallic compounds and most of the other contacts weren't.", "properties": {"electron barrier": {"bar": "missed, with an error of 0.23 eV in a change of contact in spectra, against 0.20 for predicting no change, though it met the bar in devices and, over all the spectra, for a change of channel", "least_change_taken_as_resolved": "0.45 eV"}, "hole barrier": {"bar": "missed, with an error of 0.23 eV in a change of contact in spectra, against 0.20 for predicting no change, though it met the bar in devices and, over all the spectra, for a change of channel", "least_change_taken_as_resolved": "0.45 eV"}}, "failed": {"a barrier's change between two contacts, against spectra": "an error in a change of 0.23 eV, against a bar of 0.40 and 0.20 for predicting no change, though it beat that against devices"}}, "limits": "This is an ideal, clean and static contact to an undoped sheet, unlike a metal that is evaporated straight onto one. The free sheet's edges are moved rigidly, which leaves out the contact's screening of the gap and the mixing of their states. Barriers read from transistors can be far lower. Only pure Fe, Co and Ni have spin, and no charge density wave is looked for, though a contact's free top layer can relax into one. The sheet can shift one thin slab's work function by up to about 0.3 eV.", "caution": "Some of these results are doubtful; see the notes after them.", "definitions": "The electron barrier is the sheet's conduction edge less the Fermi level, and the hole barrier the Fermi level less its valence edge. The spacing is between the two facing planes of atoms. The work of separation parts the two without letting either relax.", "free_sheet": {"structure": "1T", "lattice_A": [3.816, 3.816], "ionisation_energy_eV": 6.482, "electron_affinity_eV": 5.047}, "values": {"electron_barrier_eV": 0.56, "hole_barrier_eV": 0.875, "work_function_of_slab_underside_eV": 4.134, "vacuum_level_change_on_adding_sheet_eV": 1.49, "rigid_work_of_separation_J_per_m2": 4.01, "spacing_between_outer_planes_A": 2.001}, "cells": [{"contact_thickness": "4 planes", "contact_strains": [-0.0071, -0.0071], "area_A2": 88.29, "weight": 0.5, "values": {"electron_barrier_eV": 0.459, "hole_barrier_eV": 0.976, "work_function_of_slab_underside_eV": 4.136, "vacuum_level_change_on_adding_sheet_eV": 1.415, "rigid_work_of_separation_J_per_m2": 3.894, "spacing_between_outer_planes_A": 2.049}, "largest_force_eV_per_A": 0.031, "structure_from_learned_potential": {"cell_A": [[-1.908, 9.915, 0.0], [-7.632, -6.61, 0.0], [0.0, 0.0, 28.069]], "symbols": ["Sn", "Se", "Se", "Sn", "Se", "Se", "Sn", "Se", "Se", "Sn", "Se", "Se", "Sn", "Se", "Se", "Sn", "Se", "Se", "Sn", "Se", "Se", "Al", "Al", "Al", "Al", "Al", "Al", "Al", "Al", "Al", "Al", "Al", "Al", "Al", "Al", "Al", "Al", "Al", "Al", "Al", "Al", "Al", "Al", "Al", "Al", "Al", "Al", "Al", "Al", "Al", "Al", "Al", "Al", "Al", "Al", "Al", "Al", "Al", "Al", "Al", "Al", "Al", "Al", "Al", "Al", "Al", "Al", "Al", "Al", "Al", "Al", "Al", "Al"], "positions_A": [[-5.872, -2.583, 18.936], [-5.849, -0.47, 20.403], [-4.021, -1.806, 17.133], [-7.977, 0.603, 19.113], [-7.847, 2.793, 20.75], [-5.82, 1.527, 15.871], [-3.902, 0.826, 19.018], [-4.07, 2.704, 21.069], [-2.096, 1.361, 15.865], [-5.809, 3.622, 19.223], [-5.879, 6.097, 20.32], [-3.84, 4.786, 15.972], [-0.036, 0.535, 18.964], [-0.062, 2.771, 20.474], [1.638, 1.02, 15.759], [-2.28, 3.875, 19.379], [-2.005, 6.062, 20.881], [-0.142, 4.303, 17.133], [-3.77, 7.081, 18.905], [-3.954, 9.363, 20.381], [-2.123, 8.029, 15.775], [0.081, -0.035, 14.095], [-1.112, 2.56, 13.916], [-2.862, 0.083, 13.899], [-4.341, -2.133, 14.811], [-5.983, -4.076, 13.902], [-2.357, 4.949, 13.95], [-3.928, 2.653, 14.784], [-5.639, 0.069, 13.944], [-7.279, -1.883, 14.848], [-3.626, 7.586, 13.912], [-5.162, 5.337, 13.938], [-6.683, 2.982, 14.002], [-8.378, 0.51, 13.95], [-8.22, 2.373, 11.655], [-7.486, -5.0, 11.655], [-1.468, -0.678, 11.655], [-4.99, 6.949, 11.655], [-6.605, 4.661, 11.655], [-1.027, 4.152, 11.655], [-2.642, 1.864, 11.655], [-4.256, -0.424, 11.655], [-5.871, -2.712, 11.655], [-2.202, 6.695, 11.655], [-3.816, 4.407, 11.655], [-5.431, 2.118, 11.655], [-7.045, -0.17, 11.655], [-6.898, 1.441, 9.334], [-8.073, 3.983, 9.334], [-2.055, 8.305, 9.334], [-3.669, 6.017, 9.334], [-5.284, 3.729, 9.334], [-7.339, -3.39, 9.334], [-1.321, 0.932, 9.334], [-2.936, -1.356, 9.334], [-4.55, -3.644, 9.334], [-8.513, -0.847, 9.334], [-2.495, 3.474, 9.334], [-4.11, 1.186, 9.334], [-5.724, -1.102, 9.334], [-5.578, 0.508, 7.0], [-6.752, 3.051, 7.0], [-8.366, 0.763, 7.0], [-2.348, 5.084, 7.0], [-3.963, 2.796, 7.0], [-6.018, -4.322, 7.0], [0.0, 0.0, 7.0], [-3.523, 7.627, 7.0], [-5.137, 5.339, 7.0], [-7.192, -1.78, 7.0], [-1.174, 2.542, 7.0], [-2.789, 0.254, 7.0], [-4.403, -2.034, 7.0]]}, "structure_after_dft": {"cell_A": [[-1.908, 9.915, 0.0], [-7.632, -6.61, 0.0], [0.0, 0.0, 28.069]], "symbols": ["Sn", "Se", "Se", "Sn", "Se", "Se", "Sn", "Se", "Se", "Sn", "Se", "Se", "Sn", "Se", "Se", "Sn", "Se", "Se", "Sn", "Se", "Se", "Al", "Al", "Al", "Al", "Al", "Al", "Al", "Al", "Al", "Al", "Al", "Al", "Al", "Al", "Al", "Al", "Al", "Al", "Al", "Al", "Al", "Al", "Al", "Al", "Al", "Al", "Al", "Al", "Al", "Al", "Al", "Al", "Al", "Al", "Al", "Al", "Al", "Al", "Al", "Al", "Al", "Al", "Al", "Al", "Al", "Al", "Al", "Al", "Al", "Al", "Al", "Al"], "positions_A": [[-5.898, -2.583, 18.5], [-5.883, -0.551, 20.152], [-4.001, -1.831, 16.74], [-7.94, 0.658, 18.885], [-7.808, 2.782, 20.623], [-5.791, 1.593, 16.058], [-3.872, 0.774, 18.922], [-4.026, 2.755, 20.825], [-2.07, 1.465, 16.007], [-5.837, 3.668, 19.031], [-5.98, 6.128, 20.111], [-3.842, 4.834, 16.035], [-0.107, 0.419, 18.886], [-0.058, 2.798, 20.132], [1.672, 1.139, 15.975], [-2.28, 3.853, 19.03], [-2.002, 6.018, 20.586], [-0.18, 4.677, 16.722], [-3.833, 7.151, 18.844], [-3.999, 9.35, 20.438], [-2.166, 8.065, 15.88], [0.048, 0.068, 14.324], [-1.155, 2.582, 13.972], [-2.815, 0.21, 13.977], [-4.406, -2.046, 14.383], [-6.016, -4.167, 13.972], [-2.347, 5.041, 14.026], [-3.939, 2.692, 14.818], [-5.573, 0.37, 13.987], [-7.219, -1.764, 14.399], [-3.622, 7.655, 13.972], [-5.158, 5.336, 13.992], [-6.722, 3.026, 14.166], [-8.387, 0.688, 14.005], [-8.22, 2.373, 11.719], [-7.486, -5.0, 11.719], [-1.468, -0.678, 11.719], [-4.99, 6.949, 11.719], [-6.605, 4.661, 11.719], [-1.027, 4.152, 11.719], [-2.642, 1.864, 11.719], [-4.256, -0.424, 11.719], [-5.871, -2.712, 11.719], [-2.202, 6.695, 11.719], [-3.816, 4.407, 11.719], [-5.431, 2.118, 11.719], [-7.045, -0.17, 11.719], [-6.898, 1.441, 9.425], [-8.073, 3.983, 9.425], [-2.055, 8.305, 9.425], [-3.669, 6.017, 9.425], [-5.284, 3.729, 9.425], [-7.339, -3.39, 9.425], [-1.321, 0.932, 9.425], [-2.936, -1.356, 9.425], [-4.55, -3.644, 9.425], [-8.513, -0.847, 9.425], [-2.495, 3.474, 9.425], [-4.11, 1.186, 9.425], [-5.724, -1.102, 9.425], [-5.578, 0.508, 7.076], [-6.752, 3.051, 7.076], [-8.366, 0.763, 7.076], [-2.348, 5.084, 7.076], [-3.963, 2.796, 7.076], [-6.018, -4.322, 7.076], [0.0, 0.0, 7.076], [-3.523, 7.627, 7.076], [-5.137, 5.339, 7.076], [-7.192, -1.78, 7.076], [-1.174, 2.542, 7.076], [-2.789, 0.254, 7.076], [-4.403, -2.034, 7.076]]}}, {"contact_thickness": "5 planes", "contact_strains": [-0.0071, -0.0071], "area_A2": 88.29, "weight": 0.5, "values": {"electron_barrier_eV": 0.661, "hole_barrier_eV": 0.774, "work_function_of_slab_underside_eV": 4.131, "vacuum_level_change_on_adding_sheet_eV": 1.566, "rigid_work_of_separation_J_per_m2": 4.126, "spacing_between_outer_planes_A": 1.953}, "largest_force_eV_per_A": 0.037, "structure_from_learned_potential": {"cell_A": [[-1.908, 9.915, 0.0], [-7.632, -6.61, 0.0], [0.0, 0.0, 30.073]], "symbols": ["Sn", "Se", "Se", "Sn", "Se", "Se", "Sn", "Se", "Se", "Sn", "Se", "Se", "Sn", "Se", "Se", "Sn", "Se", "Se", "Sn", "Se", "Se", "Al", "Al", "Al", "Al", "Al", "Al", "Al", "Al", "Al", "Al", "Al", "Al", "Al", "Al", "Al", "Al", "Al", "Al", "Al", "Al", "Al", "Al", "Al", "Al", "Al", "Al", "Al", "Al", "Al", "Al", "Al", "Al", "Al", "Al", "Al", "Al", "Al", "Al", "Al", "Al", "Al", "Al", "Al", "Al", "Al", "Al", "Al", "Al", "Al", "Al", "Al", "Al", "Al", "Al", "Al", "Al", "Al", "Al", "Al", "Al", "Al", "Al", "Al", "Al", "Al"], "positions_A": [[-12.199, -0.969, 21.257], [-12.327, 1.408, 22.499], [-10.254, 0.243, 18.161], [-14.383, 2.382, 21.06], [-14.218, 4.651, 22.492], [-12.333, 3.577, 19.205], [-10.286, 2.393, 21.052], [-10.466, 4.659, 22.495], [-8.434, 3.773, 18.169], [-12.341, 5.941, 21.056], [-12.4, 7.962, 23.073], [-10.473, 7.026, 18.16], [-6.796, 2.418, 21.24], [-6.612, 4.667, 22.706], [-4.916, 3.529, 18.172], [-8.471, 5.956, 21.254], [-8.474, 7.932, 23.068], [-6.456, 6.696, 18.171], [-10.431, 9.071, 21.66], [-10.414, 11.344, 23.054], [-8.609, 10.051, 18.168], [-0.14, -0.025, 16.184], [-1.208, 2.406, 16.178], [-2.79, 0.264, 16.897], [-4.368, -1.89, 16.186], [-6.034, -4.306, 16.461], [-2.309, 5.055, 16.417], [-3.864, 2.708, 16.186], [-5.436, 0.562, 16.18], [-7.17, -1.716, 16.42], [-3.636, 7.736, 16.179], [-5.123, 5.356, 16.461], [-6.747, 3.048, 16.46], [-8.415, 0.766, 16.427], [-8.22, 2.373, 13.978], [-7.486, -5.0, 13.978], [-1.468, -0.678, 13.978], [-4.99, 6.949, 13.978], [-6.605, 4.661, 13.978], [-1.027, 4.152, 13.978], [-2.642, 1.864, 13.978], [-4.256, -0.424, 13.978], [-5.871, -2.712, 13.978], [-2.202, 6.695, 13.978], [-3.816, 4.407, 13.978], [-5.431, 2.118, 13.978], [-7.045, -0.17, 13.978], [-6.898, 1.441, 11.656], [-8.073, 3.983, 11.656], [-2.055, 8.305, 11.656], [-3.669, 6.017, 11.656], [-5.284, 3.729, 11.656], [-7.339, -3.39, 11.656], [-1.321, 0.932, 11.656], [-2.936, -1.356, 11.656], [-4.55, -3.644, 11.656], [-8.513, -0.847, 11.656], [-2.495, 3.474, 11.656], [-4.11, 1.186, 11.656], [-5.724, -1.102, 11.656], [-5.578, 0.508, 9.336], [-6.752, 3.051, 9.336], [-8.366, 0.763, 9.336], [-2.348, 5.084, 9.336], [-3.963, 2.796, 9.336], [-6.018, -4.322, 9.336], [0.0, 0.0, 9.336], [-3.523, 7.627, 9.336], [-5.137, 5.339, 9.336], [-7.192, -1.78, 9.336], [-1.174, 2.542, 9.336], [-2.789, 0.254, 9.336], [-4.403, -2.034, 9.336], [-4.256, -0.424, 7.0], [-5.431, 2.118, 7.0], [-7.045, -0.17, 7.0], [-1.027, 4.152, 7.0], [-2.642, 1.864, 7.0], [-6.605, 4.661, 7.0], [-8.22, 2.373, 7.0], [-2.202, 6.695, 7.0], [-3.816, 4.407, 7.0], [-5.871, -2.712, 7.0], [-7.486, -5.0, 7.0], [-1.468, -0.678, 7.0], [-4.99, 6.949, 7.0]]}, "structure_after_dft": {"cell_A": [[-1.908, 9.915, 0.0], [-7.632, -6.61, 0.0], [0.0, 0.0, 30.073]], "symbols": ["Sn", "Se", "Se", "Sn", "Se", "Se", "Sn", "Se", "Se", "Sn", "Se", "Se", "Sn", "Se", "Se", "Sn", "Se", "Se", "Sn", "Se", "Se", "Al", "Al", "Al", "Al", "Al", "Al", "Al", "Al", "Al", "Al", "Al", "Al", "Al", "Al", "Al", "Al", "Al", "Al", "Al", "Al", "Al", "Al", "Al", "Al", "Al", "Al", "Al", "Al", "Al", "Al", "Al", "Al", "Al", "Al", "Al", "Al", "Al", "Al", "Al", "Al", "Al", "Al", "Al", "Al", "Al", "Al", "Al", "Al", "Al", "Al", "Al", "Al", "Al", "Al", "Al", "Al", "Al", "Al", "Al", "Al", "Al", "Al", "Al", "Al", "Al"], "positions_A": [[-12.26, -0.933, 21.128], [-12.331, 1.411, 22.438], [-10.278, 0.201, 18.202], [-14.334, 2.408, 20.934], [-14.206, 4.64, 22.44], [-12.332, 3.568, 18.78], [-10.334, 2.418, 20.934], [-10.468, 4.651, 22.439], [-8.415, 3.714, 18.183], [-12.34, 5.888, 20.947], [-12.357, 7.946, 22.823], [-10.443, 7.017, 18.199], [-6.721, 2.45, 21.12], [-6.612, 4.668, 22.653], [-4.879, 3.57, 18.182], [-8.475, 5.874, 21.118], [-8.483, 7.97, 22.798], [-6.521, 6.702, 18.183], [-10.435, 9.07, 21.337], [-10.443, 11.312, 22.798], [-8.636, 10.074, 18.203], [-0.086, -0.032, 16.191], [-1.18, 2.458, 16.195], [-2.79, 0.252, 16.439], [-4.389, -1.946, 16.191], [-6.029, -4.342, 16.449], [-2.309, 5.049, 16.418], [-3.895, 2.735, 16.192], [-5.506, 0.545, 16.196], [-7.184, -1.726, 16.415], [-3.594, 7.669, 16.194], [-5.15, 5.357, 16.447], [-6.73, 3.05, 16.449], [-8.42, 0.744, 16.417], [-8.22, 2.373, 14.02], [-7.486, -5.0, 14.02], [-1.468, -0.678, 14.02], [-4.99, 6.949, 14.02], [-6.605, 4.661, 14.02], [-1.027, 4.152, 14.02], [-2.642, 1.864, 14.02], [-4.256, -0.424, 14.02], [-5.871, -2.712, 14.02], [-2.202, 6.695, 14.02], [-3.816, 4.407, 14.02], [-5.431, 2.118, 14.02], [-7.045, -0.17, 14.02], [-6.898, 1.441, 11.685], [-8.073, 3.983, 11.685], [-2.055, 8.305, 11.685], [-3.669, 6.017, 11.685], [-5.284, 3.729, 11.685], [-7.339, -3.39, 11.685], [-1.321, 0.932, 11.685], [-2.936, -1.356, 11.685], [-4.55, -3.644, 11.685], [-8.513, -0.847, 11.685], [-2.495, 3.474, 11.685], [-4.11, 1.186, 11.685], [-5.724, -1.102, 11.685], [-5.578, 0.508, 9.393], [-6.752, 3.051, 9.393], [-8.366, 0.763, 9.393], [-2.348, 5.084, 9.393], [-3.963, 2.796, 9.393], [-6.018, -4.322, 9.393], [0.0, 0.0, 9.393], [-3.523, 7.627, 9.393], [-5.137, 5.339, 9.393], [-7.192, -1.78, 9.393], [-1.174, 2.542, 9.393], [-2.789, 0.254, 9.393], [-4.403, -2.034, 9.393], [-4.256, -0.424, 7.087], [-5.431, 2.118, 7.087], [-7.045, -0.17, 7.087], [-1.027, 4.152, 7.087], [-2.642, 1.864, 7.087], [-6.605, 4.661, 7.087], [-8.22, 2.373, 7.087], [-2.202, 6.695, 7.087], [-3.816, 4.407, 7.087], [-5.871, -2.712, 7.087], [-7.486, -5.0, 7.087], [-1.468, -0.678, 7.087], [-4.99, 6.949, 7.087]]}}], "notes_on_the_results": {"notes": ["in the first cell, the contact's top atoms have rearranged, by up to 0.67 Å over the learned potential's relaxation and DFT's, while the slab's underside was held flat, so the barriers and the step in the vacuum level include any change that this makes in the contact", "in the first cell, the atoms of the sheet's lowest plane lie from 1.73 to 2.59 Å over the contact's top plane, and the barriers are means over places that differ by up to 0.45 eV", "in the second cell, the atoms of the sheet's lowest plane lie from 1.86 to 2.46 Å over the contact's top plane, and the barriers are means over places that differ by up to 0.18 eV", "a bond in the sheet has changed by over 10%, so the barriers only say where the free sheet's edges would lie"]}, "run_times": ["starting structure from the learned potential PET-MAD, 2 runs (73 to 86 atoms): 53 to 63 s each on 16 vCPUs (AMD EPYC, Intel Xeon).", "r²SCAN+rVV10 relaxation in our DFT code, 2 runs (73 to 86 atoms): 285 to 387 s each on 16 vCPUs (AMD EPYC, Intel Xeon).", "r²SCAN+rVV10 single point in our DFT code, 2 runs (73 to 86 atoms): 47 to 107 s each on 60 vCPUs (AMD EPYC, Intel Xeon).", "r²SCAN+rVV10 single points on the whole and its two parts in our DFT code, 2 runs (73 to 86 atoms): 98 to 276 s each on 16 vCPUs (AMD EPYC, Intel Xeon)."]}